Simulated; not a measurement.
{"formula": "SmYS2I2", "space_group": "Pmm2", "property": "refractive index and optical absorption", "method": {"name": "r²SCAN+rVV10 by independent particles, moved to HSE06's gap, without excitons, local fields, phonons or spin–orbit coupling", "program": "our DFT code", "known_error": "We have no test with 4f electrons held in the core, and in our tests on 54 other crystals with direct gaps over 1.2 eV, it missed the refractive index measured below the gap by 3% on average."}, "notes": ["Local fields would lower the index and the absorption most for light polarised perpendicular to its layers. In our tests on four layered semiconductors, that index less the one within the layers was 0.2 to 0.6 too high, so a large birefringence may be half the real one, and a small one many times too small or of the wrong sign. If p, d or f levels of I form a band edge, spin–orbit coupling mixes them, which can brighten a weak or forbidden transition, though not one that parity forbids, and can shrink the spread between polarisations. The 4f electrons of Sm are held in the core, so every transition from or to them is missing, and the real crystal can absorb light below these onsets.", "The onsets share the error of HSE06's gap. In our tests on six semiconductors with 4f electrons in the core, HSE06's gap was narrower than the measured one, mostly an edge of absorption, by 0.35 eV on average and by up to 0.6.", "The remaining notes are on the crystal's structure and ground state.", "Sm is calculated as trivalent, with its 4f electrons held in the core, so their moment and levels are left out. Its PAW file is pslibrary's, regenerated with an added f projector that was set by agreement with VASP.", "Sm's empty 4f level may really lie below the conduction band, and narrow the gap.", "The gap in r²SCAN+rVV10 is usually too narrow, unless a real 4f level lies inside it.", "With spin–orbit coupling a gap in r²SCAN+rVV10 is usually too narrow, so it needn't be nearer the real one than the gap without.", "The ground state's values with spin–orbit coupling are our DFT code's without it, plus the changes that VASP finds in r²SCAN, since our DFT code can't add it with our PAW files that hold 4f electrons in the core."], "caution": "Some of these results are doubtful; see the notes after them.", "structure": {"cell": {"a": 4.227, "b": 5.383, "c": 9.208}, "sites": [["Sm", "1a", 0, 0, 0], ["Y", "1d", 0.5, 0.5, 0.2493], ["S", "1b", 0, 0.5, 0.06], ["S", "1c", 0.5, 0, 0.1986], ["I", "1b", 0, 0.5, 0.4866], ["I", "1c", 0.5, 0, 0.7557]], "relaxed_in": "r²SCAN+rVV10", "starting_structure": "a calculated one from the Open Quantum Materials Database"}, "values": {"refractive_index_at_long_wavelengths": 2.17, "electronic_permittivity": 4.71, "refractive_index_at_589_nm": 2.28, "refractive_index_at_589_nm_by_polarisation": {"along a": 2.34, "along b": 2.26, "along c": 2.23}, "birefringence_at_long_wavelengths": 0.093, "birefringence_at_589_nm": 0.118, "abbe_number": 14, "onset_of_direct_absorption_at_1_per_μm_eV": 3.72, "onset_above_band_gap_eV": 0.23, "onset_of_direct_absorption_at_10_per_μm_eV": 3.92, "direct_absorption_at_589_nm_per_μm": 0, "efficiency_of_an_ideal_solar_cell_0.5_μm_thick_by_direct_absorption_percent": 0.5}, "ground_state": {"method": "r²SCAN+rVV10", "program": "our DFT code", "energy_above_hull_meV_per_atom": 18, "magnetic_order_without_4f_moments": "none"}, "notes_on_the_results": {"notes": ["Every transition is moved up by 0.56 eV, which makes the least direct gap 3.53 eV, as in HSE06. The band gap in HSE06 is 3.49 eV, and without phonons nothing is absorbed between the two.", "The transition across r²SCAN+rVV10's least direct gap, at Γ, is weak: its Kane energy 2|p|²/m is 0.02 eV, as a mean over polarisations (0.06 along a, 0.00 along b and 0.00 along c). The first transition at that point whose mean Kane energy is 1 eV or more lies 0.36 eV higher.", "Some polarisation reaches 1 per μm at 3.69 eV, and at 3.80 eV all of them do, a spread of 0.11 eV. By axis, it is first reached at 3.80 eV along a, 3.69 eV along b and 3.78 eV along c.", "Up to 11 eV, the mean ε₂, smoothed by 0.1 eV, has peaks of 6.3 at 4.4 eV, 5.6 at 5.5 eV and 7.4 at 7.4 eV.", "Spin–orbit coupling, which is left out, narrows the least direct gap by an estimated 0.18 eV, and may move the onsets by as much.", "The remaining notes are on the crystal's structure and ground state.", "The ground state's band edges weren't searched for again with spin–orbit coupling, so its gap with that may be too wide."]}, "run_times": {"this_property": ["Our DFT code, HSE06 single point with band energies (6 atoms, 64 k-points, bands at 6 k-points): 2.0 min on 16 vCPUs (Intel Xeon).", "Our DFT code, r²SCAN+rVV10 single point with independent-particle optics (6 atoms, 80 k-points, 40-point k-mesh for the optics, 81 bands, k·p interpolation between the k-points): 37 s on 4 vCPUs (Intel Xeon).", "Our DFT code, r²SCAN+rVV10 single point with independent-particle optics (6 atoms, 80 k-points, 1 k-point for the optics, 25 empty bands): 48 s on 4 vCPUs (Intel Xeon).", "Together these used 38 vCPU-minutes."]}}